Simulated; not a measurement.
{"formula": "Ba2InZrTe5", "space_group": "Cmc2_1", "property": "Bader charges", "method": {"name": "r²SCAN+rVV10, with Bader's analysis of the density", "program": "our DFT code", "known_error": "In our tests on over 100 crystals, our DFT code's and VASP's mean charges of an element differed by 0.01 e in the median, and by about 0.3 e at most, in perchlorates, where our DFT code's match a calculation with all the electrons."}, "notes": ["Sites are numbered by element in the order of the structure's list, and are given only where an element's atoms differ by 0.05 e or more.", "A Bader charge is not an oxidation state: in a salt it's usually smaller, and in an alloy it also counts how the atoms share the space.", "Our own script averages the atoms' charges, and gives any maximum of the density on a bond between two like atoms of a non-metal or metalloid to those atoms.", "Electrons between the atoms, as in an electride, count as an atom's unless the density has a maximum there.", "The values leave out spin–orbit coupling.", "The remaining notes are on the crystal's structure and ground state.", "r²SCAN+rVV10 can give a metal moments that are too large, or that the real one lacks, and can choose the wrong order."], "values": {"mean_charges_e": {"Ba": 1.41, "In": 0.78, "Zr": 1.62, "Te": -1.04}, "charges_of_unlike_sites_e": {"Te1": -0.73, "Te2": -1.18, "Te3": -1.12, "Te4": -1.21, "Te5": -0.96}, "mean_basin_volumes_Å3": {"Ba": 28.4, "In": 23.1, "Zr": 17.7, "Te": 43.7}}, "structure": {"cell": {"a": 4.518, "b": 19.964, "c": 14.024}, "sites": [["Ba", "4a", 0, 0.1194, 0], ["Ba", "4a", 0, 0.1362, 0.3796], ["In", "4a", 0, 0.4454, 0.2505], ["Zr", "4a", 0, 0.2116, 0.6697], ["Te", "4a", 0, 0.0536, 0.6321], ["Te", "4a", 0, 0.2906, 0.035], ["Te", "4a", 0, 0.3087, 0.3171], ["Te", "4a", 0, 0.3539, 0.6857], ["Te", "4a", 0, 0.4938, 0.9245]], "relaxed_in": "r²SCAN+rVV10", "starting_structure": "a calculated one from the Alexandria database"}, "ground_state": {"method": "r²SCAN+rVV10", "program": "our DFT code", "energy_above_hull_meV_per_atom": 62, "magnetic_order": "antiferromagnetic"}, "run_times": {"this_property": ["Our DFT code, r²SCAN+rVV10 single point with Bader charges (36 atoms, 72 k-points, spin-polarised): 24 min on 16 vCPUs (AMD EPYC)."]}}